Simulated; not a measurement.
{"fragment": "Mo(CO)2", "formula": "MoC2O2", "face": "hexagonal MoSi₂(10-11)", "about": "Part of a network of reactions for the thermal atomic layer deposition of MoSi2 on itself. The slab was cut from the crystal at rev-vdW-DF2's lattice (a = 4.612, c = 6.600 Å), and is 6.8 Å thick, with its lowest 45% of atoms held and Si outermost. In rev-vdW-DF2 it had the lowest surface energy, by only 0.7%, of 24 endings of 6 low-index faces that aren't polar, each in its smallest cell, at chemical potentials midway between those of the film's equilibria with its two neighbouring solids. In rev-vdW-DF2's tests of this slab with Cl, CO and an adatom, a finer k-mesh than the energies' moved an energy of adsorption by up to 0.02 eV (1.5%), a wider cell (where the site was the same) by 0.02 eV (1.3%), and more held layers by 0.03 eV (2.0%), where the percentages are of those energies' mean size. The solid MoSi2 of a cycle's reactions is the usual form, against which this one's static energy is +0.028 eV an atom in rev-vdW-DF2. The film is taken to be this form of the crystal, though it may grow in another, or be amorphous.", "method": "Plane-wave PAW DFT. rev-vdW-DF2 made the structures and vibrations, from starts that learned potentials proposed, and r²SCAN+rVV10, optB88-vdW and RPBE are single points on those structures. optB88-vdW is close kin to rev-vdW-DF2, so their agreement shows little, and RPBE has no dispersion, so it binds large fragments too weakly. A star marks what is adsorbed. Each fragment is alone in its cell on a clean face, where a film that grows is crowded and rough. Energies are electronic, with no zero-point energy unless they say so. The slab is Mo18Si42, with its lowest 27 atoms held, in a cell of 1.07 nm² by 25 Å, with a dipole correction. Its k-mesh is 2×2 shifted for structures and 3×3 for energies, which are extrapolated from a Gaussian smearing of 0.2 eV. Each energy had a search for lower electronic states. rev-vdW-DF2's also tested for a magnet, and the other methods have spin only where it found one. Free molecules and solids were relaxed in rev-vdW-DF2 too, in cells and meshes of their own, and each method has one cutoff for them and the slab. Atoms count as bonded within 1.22 times the sum of their covalent radii plus 0.1 Å, and hollows of different stacking aren't told apart. Wavenumbers are with the slab held still, so by the reduced mass the stretch of a bond to one of its atoms is too low, by up to about half where that atom is much the lighter.", "search": "The learned potential PET-MAD relaxed 112 starts, which were made by docking it at random sites. It then tried 96 changes to the lowest. Another learned potential relaxed 144 more starts. DFT relaxed 5 of the proposed structures.", "known_errors": ["Against 9 binding energies of H, O and small molecules on Ru, Rh and Ir, derived from measurements, the mean absolute error was 0.33 eV (29% of the mean size) in rev-vdW-DF2, 0.49 (43%) in r²SCAN+rVV10, 0.33 (29%) in optB88-vdW and 0.29 (25%) in RPBE. In rev-vdW-DF2, all of them were too strong. RPBE's error is mostly that of NH₃ and two alkanes, which it binds too weakly or not at all. In rev-vdW-DF2, 7 differences between them of over 0.2 eV (0.61 on average) were 25% off, and 100% had the right sign. So rev-vdW-DF2 missed our pass mark (0.2 eV and 25%, with differences under 50% off and 85% right in sign). Trends between faces are barely tested. No measured case had a halogen, a precursor or a large ligand, or was on Mo or a compound.", "In all 26 whole reactions that were checked against tabulated enthalpies (of metal halides, carbonyls and RuO₄), all four methods put the way from the gaseous precursor to the film too far uphill, by a mean 1.6 to 1.9 eV a molecule (47% to 57% of the mean size). Their spread doesn't show this error, and how it's shared among the steps is unknown.", "A random 75 early fragments were searched again, about three times as hard and from another seed. In rev-vdW-DF2 that found a state over 0.1 eV lower (3% of a mean formation energy) in 6 of them, by at most 0.8 eV. The larger ones among them had had about 50 to 65 starts on PET-MAD, where later ones have 112."], "formation_energy_eV": {"reaction": "Mo(solid) + 2 CH4(g) + 2 H2O(g) → Mo(CO)2* + 6 H2(g)", "rev-vdW-DF2": 3.02, "r²SCAN+rVV10": 3.41, "optB88-vdW": 2.82, "RPBE": 3.72, "range": "0.90 eV, 28% of their mean size (0.59 eV without RPBE)", "signs": "agree"}, "in_rev-vdW-DF2": {"bonded": "Mo to 3 Mo and 3 Si", "bonds_to_the_slab_Å": {"Mo1–Si(s)": [2.4, 2.48, 2.6], "Mo1–Mo(s)": [2.69, 3.07, 3.23]}, "own_bonds_Å": {"Mo1–C2": 2.01, "C2–O3": 1.16, "Mo1–C4": 2.01, "C4–O5": 1.17}, "bader_charge_e": -0.08, "bader_charges_e": {"Mo1": 0.64, "C2": 0.79, "O3": -1.1, "C4": 0.72, "O5": -1.12}, "work_function_eV": {"clean": 5.07, "with_it": 5.28}, "d_band_centre_of_the_bonded_atoms_when_clean_eV": -0.16, "largest_move_of_a_slab_atom_Å": 1.42, "wavenumbers_cm-1": "50 62 77 105 142 157 194 367 389 425 447 462 487 1890 1942", "poses_and_their_eV_above_it_on_the_structures_mesh": [["Mo to 3 Mo and 3 Si", 0.0], ["Mo to 1 Mo and 4 Si", 0.04], ["Mo to 1 Mo and 4 Si", 0.2], ["Mo to 3 Mo and 3 Si", 0.35], ["Mo to 1 Mo and 4 Si; O to 1 Mo", 0.53]], "structure_Å": "Mo1 0.00 0.00 0.31; C2 1.04 -0.86 1.80; O3 1.65 -1.34 2.66; C4 0.07 1.67 1.43; O5 0.04 2.48 2.26; Si(s) -0.08 -0.29 -2.27; Mo(s) 2.38 -0.85 -1.70; Mo(s) 0.97 2.00 -1.20; Mo(s) -2.19 -1.50 -1.22; Si(s) 0.22 -2.32 -0.53; Si(s) -2.36 0.34 0.59"}, "notes_on_the_results": {"doubts": ["It moves an atom of the slab by 1.42 Å, so it doesn't simply lie on the face as that was cut."]}, "run_times": ["a search for a fragment's poses with the learned potential PET-MAD (65 atoms): 479 s on 16 vCPUs (AMD EPYC).", "relaxations with a learned potential, and not DFT (65 atoms): 30 s on one shared H100.", "rev-vdW-DF2 relaxation of a slab, 6 runs (60 to 65 atoms): 35 to 248 s each on 16 vCPUs (AMD EPYC, Intel Xeon).", "rev-vdW-DF2 single point on a slab, with a search for lower electronic states, 4 runs (60 to 65 atoms): 21 to 183 s each on 16 vCPUs (AMD EPYC, Intel Xeon).", "r²SCAN+rVV10 single point on a slab, with a search for lower electronic states, 2 runs (60 to 65 atoms): 77 to 94 s each on 16 vCPUs (AMD EPYC, Intel Xeon).", "optB88-vdW single point on a slab, with a search for lower electronic states, 2 runs (60 to 65 atoms): 38 to 73 s each on 16 vCPUs (Intel Xeon).", "RPBE single point on a slab, with a search for lower electronic states, 2 runs (60 to 65 atoms): 32 to 33 s each on 16 vCPUs (Intel Xeon).", "rev-vdW-DF2 force constants of an adsorbate by finite differences in the DFT code (65 atoms): 453 s on 16 vCPUs (Intel Xeon)."]}